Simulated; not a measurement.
{"formula": "MoSeS", "space_group": "P6_3mc", "property": "point defect", "of": {"defect": "Se on Mo's site"}, "method": {"name": "r²SCAN+rVV10 supercell at one k-point, searched from several starting structures in PBEsol, corrected for its size, and set against HSE06's band edges", "program": "VASP 6.6.1, with our DFT code for the band edges and the permittivity, and pydefect 0.10.1 for the correction", "known_error": "This sort of defect wasn't checked systematically, but donors' levels deeper than 0.1 eV were 0.4 eV from measured ones on average, and anion vacancies' 0.6 eV; formation energies were 0.5 eV off for Schottky and Frenkel pairs, nearly all in halides, and a like calculation of neutral oxygen vacancies was 0.8 eV off."}, "notes": ["Charges from +2 to −2 were calculated, in a supercell of 54 atoms whose images lie 9.7 Å apart. There, at one mean-value k-point, away from Γ, VASP relaxed 18 defect structures with PBEsol, and then, with r²SCAN+rVV10, the best at each charge that the defect held. A relaxation stops, often at its first step in the second functional, once it is predicted to gain under 4 meV more in the first or 8 meV in the second, and that gain is counted. One that runs out of steps may have up to 50 meV left. The size correction (after Kumagai and Oba) uses a static permittivity of 6.4 to 15.8 by axis."], "caution": "Some of these results are doubtful; see the notes after them.", "values": {"host_band_gap_eV": 1.36, "stable_charges": [0, -1, -2], "further_charges_may_be_stable": true, "transition_levels": [{"charges": "0/-1", "above_valence_band_eV": 0.71, "below_conduction_band_eV": 0.65}, {"charges": "-1/-2", "above_valence_band_eV": 1.27, "below_conduction_band_eV": 0.09}], "formation_energy_with_fermi_level_at_valence_band_top_eV": {"+2": 4.12, "+1": 3.82, "0": 3.62, "-1": 4.33, "-2": 5.6}, "formation_energy_with_fermi_level_in_mid_gap_eV": 3.62, "growth_for_these_energies": {"favours_the_defect": "most", "chemical_potentials_from_elements_at_0_K_eV": {"Se": 0.0, "Mo": -2.27}, "in_equilibrium_with": ["the phases into which the crystal would decompose, in its place", "elemental Se", "solid MoS₂ from the Materials Project"]}, "opposite_growth": {"chemical_potentials_from_elements_at_0_K_eV": {"Se": -1.13, "Mo": 0.0}, "in_equilibrium_with": ["the phases into which the crystal would decompose, in its place", "elemental Mo", "solid MoS₂ from the Materials Project"], "adds_to_formation_energy_eV": 3.4}, "unpaired_electrons": {"0": 0, "-1": 1, "-2": 0}, "capture_of_a_carrier": {"charge_before": -1, "captures": "hole", "zero_phonon_line_eV": 0.71, "relaxation_energy_eV": 0.04, "mean_phonon_energy_meV": null, "huang_rhys_factor": null, "classical_barrier_to_nonradiative_capture_eV": null, "emission_peak_if_radiative_eV": 0.67, "emission_width_at_300_K_eV": 0.1}}, "structure": {"cell": {"a": 3.238, "c": 12.733}, "sites": [["Mo", "2b", "1/3", "2/3", 0], ["Se", "2b", "1/3", "2/3", 0.367], ["S", "2b", "1/3", "2/3", 0.6195]], "relaxed_in": "r²SCAN+rVV10", "starting_structure": "a calculated one from the Open Quantum Materials Database"}, "ground_state": {"method": "r²SCAN+rVV10", "program": "our DFT code", "energy_above_hull_meV_per_atom": 6, "magnetic_order": "none"}, "notes_on_the_results": {"notes": ["Aligned by the mean electrostatic potential, HSE06's valence-band top lies 0.24 eV below r²SCAN+rVV10's, and its conduction-band bottom 0.19 eV above r²SCAN+rVV10's, whose gap is 0.93 eV with the supercell's settings. Unless it is said below, a deep level stays put while those edges move, so its depth changes by that edge's shift.", "No positive state was found to be stable in the gap (though the crossing (+1/0) lies only 0.20 eV inside the valence band).", "At a charge of 0, it has 2 S at 2.40 Å, 2 Se at 2.52 Å and 2 Mo at 2.74 Å, where Mo had 3 S at 2.41 Å and 3 Se at 2.52 Å (of which 1 Se is now 3.15 Å away and 1 S is now 2.96 Å away), and lies 0.7 Å off the site. At a charge of −1, with one unpaired electron and 73% of the atoms' spin on two Mo, it has 2 S at 2.39 Å, 2 Se at 2.52 Å and 2 Mo at 2.73 Å, where Mo had 3 S at 2.41 Å and 3 Se at 2.52 Å (of which 1 Se is now 3.18 Å away and 1 S is now 2.98 Å away), and lies 0.7 Å off the site. At a charge of −2, it has 2 S at 2.38 Å, 2 Se at 2.53 Å and 2 Mo at 2.75 Å, where Mo had 3 S at 2.41 Å and 3 Se at 2.52 Å (of which 1 Se is now 3.17 Å away and 1 S is now 2.98 Å away), and lies 0.7 Å off the site.", "These energies put the crystal 6 meV per atom above its competing phases of other formulas, which is within the functional's error, so it is taken as level with them, which narrows the chemical potentials' range or fixes them.", "At a charge of −1 the defect can capture a hole from the valence-band top, which frees 0.71 eV. The atoms then move, by 1.1 amu^½ Å in mass-weighted distance, and give 0.04 eV to phonons, so the emission peaks at 0.67 eV. They relax too little within the cell for the phonons' energy to be told from noise, but by a classical estimate the band is 0.10 eV wide at half its height at 300 K. As it came, that energy is 31 meV, for a Huang–Rhys factor of 1.2, which is only for information. The two states' parabolas cross 3.1 eV up, which is the classical barrier to capture without light. Any error in HSE06's gap passes into these energies. With so little relaxation the barrier can't be told from noise either. In our tests in GaN, this method's emission peaks were 0.15 to 0.9 eV too low.", "That near the conduction-band bottom, and at so high a charge, (−1/−2) may not lie in the gap at all, given the error of the correction for the cell's size.", "The charge +1 would be stable if its energy weren't taken to move with the valence-band top from r²SCAN to HSE06. In our runs HSE06 gave about two thirds of such defects a positive charge, so any level near that band may be wrong, and +1 may be stable.", "At a charge of +2 and +1, where it isn't stable, the last carriers may be the band's own, which only so small a cell holds near the defect. The level (−1/−2) lies inside r²SCAN's own conduction band, and would leave the gap if it moved with that edge to HSE06's. Only the nearest neighbours are listed, so longer bonds may be left out.", "The remaining notes are on the crystal's structure and ground state.", "At its size, the gap in r²SCAN+rVV10 is typically 20 to 40% too narrow, by our tests, and can be under half the real one."]}, "run_times": {"this_property": ["Our DFT code, r²SCAN single point, 2 runs (6 atoms): 5 s (98 k-points) and 7 s (432 k-points) on 4 vCPUs (AMD EPYC).", "Our DFT code, r²SCAN single point with band energies, 4 runs (6 atoms): from 6 s (243 k-points, bands at 4 k-points) to 13 s (300 k-points, bands at 124 k-points) on 4 vCPUs (AMD EPYC), summing to 35 s.", "Our DFT code, HSE06 single point with band energies (6 atoms, 243 k-points, bands at 1 k-point): 30 s on 16 vCPUs (AMD EPYC).", "Our DFT code, HSE06 single point (6 atoms, 243 k-points): 23 s on 16 vCPUs (AMD EPYC).", "Our DFT code, r²SCAN DFPT Γ-point phonons, permittivity and Born charges with their ground state (6 atoms, 243 k-points, further k-points of its own for the field's response): 23 s on 16 vCPUs (AMD EPYC).", "pydefect, finite-size charge corrections, 17 runs: 2 to 3 s each on 4 vCPUs, summing to 44 s.", "Its runs, timed or not, include those on the perfect crystal, and any on an element, but not those behind its hull of competing phases."]}}